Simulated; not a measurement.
{"formula": "HfSe3", "space_group": "P2_1/m", "property": "point defect", "of": {"defect": "Br on Se's site", "site": ["Se", "2e", 0.7372, 0.25, 0.4469]}, "method": {"name": "HSE06 supercell at one k-point, with the atoms held where r²SCAN+rVV10 left them after a search in PBEsol, and corrected for its size", "program": "VASP 6.6.1, with our DFT code for the band gap and the permittivities, and pydefect 0.10.1 for the correction", "known_error": "Twenty donors' levels were 0.13 eV from measured ones on average, but the eight deeper than 0.1 eV were 0.3 off and the worst 1.2."}, "notes": ["A DX centre isn't ruled out, since the search has missed that deep state of charge −1 in other such donors. Only the nearest neighbours are listed, so longer bonds may be left out.", "A shallow level's depth isn't the hybrid's own, since the model takes its mass and permittivity from the study in r²SCAN.", "The remaining notes are on the crystal's structure and ground state.", "With spin–orbit coupling a gap in r²SCAN+rVV10 is usually too narrow, so it needn't be nearer the real one than the gap without."], "caution": "Some of these results are doubtful; see the notes after them.", "values": {"host_band_gap_eV": 0.94, "stable_charges": [1, 0], "transition_levels": [{"charges": "+1/0", "above_valence_band_eV": 0.9, "below_conduction_band_eV": 0.04, "kind": "shallow donor"}]}, "structure": {"cell": {"a": 5.404, "b": 3.726, "c": 9.464, "beta": 97.66}, "sites": [["Hf", "2e", 0.214, 0.25, 0.3435], ["Se", "2e", 0.047, 0.25, 0.8259], ["Se", "2e", 0.6117, 0.25, 0.8307], ["Se", "2e", 0.7372, 0.25, 0.4469]], "relaxed_in": "r²SCAN+rVV10", "starting_structure": "a calculated one from the Materials Project"}, "ground_state": {"method": "r²SCAN+rVV10", "program": "our DFT code", "energy_above_hull_meV_per_atom": 0, "magnetic_order": "none"}, "notes_on_the_results": {"notes": ["Charges from +1 to −1 were calculated, in a supercell of 48 atoms whose images lie 10.3 Å apart. There, at one mean-value k-point, away from Γ, VASP relaxed ten defect structures with PBEsol, and then, with r²SCAN+rVV10, the best at each charge that the defect held. A relaxation stops, often at its first step in the second functional, once it is predicted to gain under 4 meV more in the first or 8 meV in the second, and that gain is counted. One that runs out of steps may have up to 50 meV left. The size correction (after Kumagai and Oba) uses a static permittivity of 6.7 to 16.5 by axis. Of three sites it is on the one that is lowest at a charge of +1, by 0.71 and 0.72 eV in PBEsol. Its other charges were started only there, and on another site its levels may differ.", "VASP then ran HSE06 on two of the defect's structures and on the perfect cell, with the atoms held. Those are the states that were stable in r²SCAN or might become so, and the hybrid hasn't tested any other charge. The valence-band top is the perfect cell's highest level, moved by r²SCAN's step from its k-point to the true top, and the gap of 0.9 eV is HSE06's by our DFT code. These values leave out spin–orbit coupling, which narrows the ground state's gap by 0.11 eV.", "As the Fermi level rises through the gap, the defect's charge goes from +1 to 0. (+1/0) is shallow: no deeper state of its electron was found, and a hydrogen-like model with a calculated band mass of 0.42 free-electron masses binds it by roughly 0.041 eV. No negative state was found to be stable in the gap.", "Counting from the valence-band top, the study from r²SCAN+rVV10's energies, in the same gap, has (+1/0) shallow, about 0.041 eV from the conduction-band bottom by a hydrogen-like model.", "At a charge of +1, it has 4 Hf at 2.78 to 2.97 Å, where Se had 4 Hf at 2.71 to 2.88 Å.", "In HSE06 some of the charge is in a band at a charge of 0, so that state is left out.", "These further numbers aren't settled. A state at a charge of 0 isn't counted, since some of the charge is in a band. If it is counted, then by HSE06's own states, at +1 and 0, (+1/0) lies 0.60 eV inside the conduction band. The energy of so spread an electron depends on the cell. At its one k-point, the perfect crystal's lowest empty level lies 0.92 eV above the conduction-band bottom, and the electron gains up to 0.12 eV by exchange with itself.", "The remaining notes are on the crystal's structure and ground state.", "At its size, the gap in r²SCAN+rVV10 is typically 20 to 40% too narrow, by our tests, and can be under half the real one."]}, "run_times": {"this_property": ["Our DFT code, r²SCAN single point, 2 runs (8 atoms): 7 s (48 k-points) and 14 s (210 k-points) on 4 vCPUs (AMD EPYC).", "Our DFT code, r²SCAN single point with band energies (8 atoms, 126 k-points, bands at 191 k-points): 7 s on 16 vCPUs (AMD EPYC).", "Our DFT code, r²SCAN single point with band energies, 3 runs (8 atoms): from 10 s (126 k-points, bands at 19 k-points) to 12 s (126 k-points, bands at 24 k-points) on 4 vCPUs (AMD EPYC), summing to 33 s.", "Our DFT code, HSE06 single point with band energies (8 atoms, 80 k-points, bands at 4 k-points): 2.0 min on 16 vCPUs (Intel Xeon).", "Our DFT code, r²SCAN DFPT Γ-point phonons, permittivity and Born charges with their ground state (8 atoms, 126 k-points, 840-point k-mesh for the density and further k-points of its own for the field's response): 11 min on 16 vCPUs (AMD EPYC).", "pydefect, finite-size charge corrections, 10 runs: 2 to 3 s each on 4 vCPUs, summing to 21 s.", "Its runs, timed or not, include those on the perfect crystal, and the semilocal search for the defect's structures."]}}